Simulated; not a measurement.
{"formula": "La2FeRh3As4", "space_group": "P-4m2", "property": "magnetic ground state among collinear orders", "method": {"name": "r²SCAN", "program": "dft", "known_error": "On metals of V to Ni other than oxides and halides in our tests, it told rightly whether a magnet has a net moment or is an antiferromagnet in 82 of 96, made strong magnets' net moments 14% too large on average, and gave moments to 13 of 22 that have no magnetic order. Its competing phases and elements may have used any of our builds. Put on one zero, their energies agreed within 0.13 meV per atom in nine of ten, but about one magnetic run in fifty ended in another state."}, "notes": ["The moments are spins alone, and a site's is that within a sphere whose radius is about 0.4 of its atom's shortest bond.", "r²SCAN puts the magnetic metals Cr, Fe and Co too low in energy beside many of their compounds, so one that has been made can seem unstable, most of all where that element is among its competing phases.", "Plain r²SCAN's moments in the antiferromagnetic metals that we tested were about right where the measured ones are large, but 1 to 2 μB too high where those are about 2 μB or less. Plain r²SCAN also gives moments, small or large, to many metals that have no magnetic order."], "caution": "Some of these results are doubtful; see the notes after them.", "structure": {"cell": {"a": 4.354, "c": 9.838}, "sites": [["La", "2g", 0, 0.5, 0.2575], ["Fe", "1a", 0, 0, 0], ["Rh", "1b", 0.5, 0.5, 0], ["Rh", "2g", 0, 0.5, 0.6151], ["As", "1c", 0.5, 0.5, 0.5], ["As", "1d", 0, 0, 0.5], ["As", "2g", 0, 0.5, 0.8703]], "relaxed_in": "r²SCAN", "starting_structure": "a calculated one from the Alexandria database"}, "values": {"magnetic_order": "antiferromagnetic", "kind_of_order_is_decided_in_this_method": true, "net_moment_μB_per_formula_unit": 0.0, "site_moments_μB": {"Fe": [2.87, -2.87]}, "list_of_orders": [{"order": "the ground state's order (spins opposed in all of the Fe–Fe pairs at 4.34 Å and none at 9.93 Å)", "energy_meV_per_magnetic_atom": -73}, {"order": "spins opposed in all of the Fe–Fe pairs at 4.34 Å and all at 9.93 Å", "energy_meV_per_magnetic_atom": -70}, {"order": "spins opposed in all of the Fe–Fe pairs at 4.34 Å and half at 9.93 Å", "energy_meV_per_magnetic_atom": -68}, {"order": "spins opposed in half of the Fe–Fe pairs at 4.34 Å and none at 9.93 Å", "energy_meV_per_magnetic_atom": -47}, {"order": "parallel spins", "energy_meV_per_magnetic_atom": 0}]}, "ground_state": {"method": "r²SCAN", "program": "dft", "energy_above_hull_meV_per_atom": 53}, "notes_on_the_results": {"notes": ["By their coarse meshes of k-points, the list's energies can be several meV off.", "Spins are opposed in all of the Fe–Fe pairs at 4.35 Å and in none at 6.16 Å. The spins form alternating (110) layers, 3.1 Å apart.", "This is the lowest state found from eight collinear starts. The list's distances and energies, per Fe, are from rougher runs with fewer k-points, on the structure relaxed from parallel spins. With the two compared states relaxed and with the full k-points, this state lies 81 meV per Fe below parallel spins. The list leaves out further states, from −43 up."]}}